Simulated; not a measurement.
{"formula": "BaRuInP", "space_group": "P4/nmm", "property": "orbital make-up of the electronic states", "method": {"name": "r²SCAN+rVV10, with Löwdin's projections of the states", "program": "our DFT code", "known_error": "In our tests on 61 crystals, our DFT code and VASP agreed within 0.05 eV on a centre and 1 point on a share nine times in ten, but another choice of orbitals often changes a share by 10 to 60% of itself, and typically moves a centre by 0.1 eV, or by 0.3 for an early metal's d and 0.7 for a metal's p."}, "notes": ["Our DFT code projects the states on free atoms' orbitals, made orthogonal by Löwdin's method, and our own script averages over energy, so counts and shares are approximate.", "A shell's centre is the mean energy of the middle 80% of its filled states, over all its element's atoms, and its marks are the means around their 10% and 90% points. Its count includes its share of the bonds, so a formally empty shell has one too.", "Energies are from the Fermi level, and states are counted down to −12 eV, or −17 for Ba 5p, In 5s, In 5p and P 3p. A shell may have gaps between its marks, so its centre is a mean and needn't be a level. Weight in a distant band can pull a mark far out, and the centre too.", "Densities of states are of both spins, and are converged to about 5%, except beside narrow peaks and in dips. Those at the Fermi level are averaged over about 0.1 eV, so beside a steep edge they take in its tail.", "The rest of the states lies in shells that aren't named, such as most elements' outer s, or in no orbital, as between the atoms. Most metals' empty p shells aren't projected on, so their neighbours' counts and shares take in part of that weight.", "The empty d shell of Ba is projected on for the shares, and not for the counts.", "The d shell of Ba is wide enough to take in part of the neighbours' states, so its weight at the Fermi level can be too high.", "These states are calculated without spin–orbit coupling, which would split Ba 5p and In 5p."], "structure": {"origin_choice": 2, "cell": {"a": 4.091, "c": 12.107}, "sites": [["Ba", "2c", 0.25, 0.25, 0.2333], ["Ru", "2a", 0.75, 0.25, 0], ["In", "2b", 0.75, 0.25, 0.5], ["P", "2c", 0.25, 0.25, 0.9068]], "relaxed_in": "r²SCAN+rVV10", "starting_structure": "a calculated one from the Alexandria database"}, "values": {"filled_shells": {"Ba 5p": {"electrons_per_atom": 6.0, "centre_eV": -14.07, "lower_mark_eV": -14.4, "upper_mark_eV": -13.4}, "Ru 4d": {"electrons_per_atom": 7.6, "centre_eV": -2.92, "lower_mark_eV": -5.9, "upper_mark_eV": -1.0}, "In 5s": {"electrons_per_atom": 1.3, "centre_eV": -5.32, "lower_mark_eV": -8.2, "upper_mark_eV": -1.7}, "In 5p": {"electrons_per_atom": 2.2, "centre_eV": -2.57, "lower_mark_eV": -7.4, "upper_mark_eV": -0.4}, "P 3p": {"electrons_per_atom": 3.8, "centre_eV": -4.34, "lower_mark_eV": -6.0, "upper_mark_eV": -1.6}}, "states_at_the_fermi_level_per_eV_per_atom": 0.26, "mean_states_per_eV_per_atom_in_ranges_from_the_fermi_level": {"−1.5 to 0 eV": 0.61, "−0.3 to 0 eV": 0.3, "0 to 0.3 eV": 0.33, "0 to 1.5 eV": 0.58}, "shares_at_the_fermi_level_percent": {"In 5p": 36, "Ba 5d": 29, "Ru 4d": 17, "P 3p": 7, "In 5s": 4, "the rest": 7}, "states_at_the_fermi_level_per_eV_per_atom_of_its_element": {"Ba 5d": 0.3, "Ru 4d": 0.17, "In 5s": 0.044, "In 5p": 0.38, "P 3p": 0.074}}, "ground_state": {"method": "r²SCAN+rVV10", "program": "our DFT code", "energy_above_hull_meV_per_atom": 116, "magnetic_order": "none"}, "notes_on_the_results": {"notes": ["Within 1.5 eV of the Fermi level the density of states, per eV and atom and averaged over about 0.1 eV, is highest (1.07) at the upper end of that range. Within 1.5 eV of the Fermi level it is lowest (0.26) at −0.05 eV."]}, "run_times": {"this_property": ["Our DFT code, r²SCAN+rVV10 single point with density of states, 2 runs (8 atoms, 243 k-points, 1,536-point k-mesh for the density of states): 14 to 19 s each on 16 vCPUs (AMD EPYC).", "Of these, the runs added for the analysis of the shells (methods run: r²SCAN+rVV10) used 5.1 vCPU-minutes.", "Of these, the runs added for the analysis of the Fermi level (methods run: r²SCAN+rVV10) used 3.7 vCPU-minutes.", "A calculation may also rest on runs that weren't added for it."]}}